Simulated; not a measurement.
{"formula": "NdTbO2(CN2)", "space_group": "P3m1", "property": "band gap", "method": {"name": "HSE06, without phonons or spin–orbit coupling", "program": "our DFT code", "known_error": "In our tests on crystals other than halides to which it gave 4 to 6 eV, HSE06 missed 14 measured band gaps by 0.4 eV on average, nearly always too narrow, and 28 edges of absorption by as much, either way."}, "notes": ["Real 4f levels can lie within the gap, and absorb light below it.", "The remaining notes are on the crystal's structure and ground state.", "Nd and Tb are calculated as trivalent, with their 4f electrons held in the core, so those moments and levels are left out. Their PAW files are pslibrary's, regenerated with an added f projector that was set by agreement with VASP."], "structure": {"cell": {"a": 3.82, "c": 8.265}, "sites": [["Nd", "1a", 0, 0, 0], ["Tb", "1b", "1/3", "2/3", 0.3583], ["C", "1c", "2/3", "1/3", 0.6749], ["O", "1a", 0, 0, 0.2894], ["O", "1b", "1/3", "2/3", 0.0838], ["N", "1c", "2/3", "1/3", 0.5266], ["N", "1c", "2/3", "1/3", 0.8237]], "relaxed_in": "r²SCAN", "starting_structure": "a calculated one from the Open Quantum Materials Database"}, "values": {"band_gap_eV": 5.06, "gap_type": "direct", "valence_top_at": "Γ", "conduction_bottom_at": "Γ", "least_direct_gap_eV": 5.06}, "ground_state": {"method": "r²SCAN", "program": "our DFT code", "energy_above_hull_meV_per_atom": 11, "band_gap_eV": 4.22, "magnetic_order_without_4f_moments": "none"}, "notes_on_the_results": {"notes": ["The remaining notes are on the crystal's structure and ground state.", "Tb's filled 4f level can really lie above the anions' bands, and narrow the gap greatly. Tb₂O₃'s measured optical gap is 3.8 eV (quoted by Gillen et al., arXiv:1208.0503), while in our test HSE06 gave 5.1 with Tb's 4f shell frozen."]}, "run_times": {"this_property": ["Our DFT code, HSE06 single point with band energies (7 atoms, 75 k-points, bands at 6 k-points): 43 s on 16 vCPUs (Intel Xeon)."]}}